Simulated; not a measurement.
{"material": "amorphous Zn₄₂Ge₂₉W₂₀Ga₉ oxide", "nominal_atomic_percent": {"Ga": 3.29, "Ge": 10.6, "O": 63.44, "W": 7.31, "Zn": 15.36}, "how_its_cells_were_made": "The learned potential PET-MAD-S 1.6 cooled 6 melts of about 100 atoms (starting temperature 2900 to 3800 K) at 64 to 83 K/ps, with its pressure corrected to DFT's, to 45% of their starting temperature, and then to 300 K in a few ps. VASP, in r²SCAN+rVV10 without spin, then relaxed each glass's atoms and volume at 0 K. Springs kept the hot anions from pairing. So fast a quench leaves more disorder than a real glass has, and the composition may really crystallise or unmix.", "cell": "Number 4 of 6. One cell's values scatter about the glass's.", "atoms_in_the_cell": {"Ga": 4, "Ge": 10, "O": 62, "W": 7, "Zn": 15}, "structure": {"method": "A learned potential's quench, last relaxed in r²SCAN+rVV10 by our DFT code.", "cubic_cell_side_angstrom": 10.913, "positions_angstrom": {"Ga": [[2.58, 0.51, 5.36], [9.82, 7.57, 4.72], [1.75, 0.5, 8.14], [4.32, 7.83, 7.03]], "Ge": [[6.76, 7.97, 0.88], [10.4, 1.9, 7.05], [3.6, 8.8, 4.09], [0.18, 9.98, 4.32], [0.31, 2.24, 4.03], [9.36, 9.11, 10.44], [5.03, 10.88, 7.46], [4.44, 10.39, 1.45], [4.05, 5.42, 3.13], [10.76, 5.25, 2.85]], "O": [[1.46, 4.21, 7.01], [1.92, 10.01, 4.27], [9.36, 10.3, 9.13], [7.29, 4.18, 10.6], [9.49, 5.69, 1.7], [3.39, 9.29, 2.36], [3.38, 0.45, 7.06], [7.66, 3.73, 2.57], [7.48, 8.18, 2.43], [9.69, 4.98, 9.73], [8.65, 2.01, 9.77], [5.39, 9.01, 0.53], [3.31, 7.57, 8.61], [10.34, 8.73, 3.29], [7.51, 4.35, 5.28], [2.41, 8.14, 10.87], [3.43, 1.08, 1.77], [2.79, 4.72, 4.32], [6.13, 10.81, 6.09], [6.44, 1.98, 4.31], [2.02, 2.11, 4.43], [4.38, 4.35, 9.49], [6.26, 6.31, 0.79], [3.79, 10.75, 10.74], [7.11, 3.69, 8.03], [5.85, 1.16, 8.45], [8.96, 6.03, 7.13], [10.58, 0.63, 3.67], [4.23, 3.28, 6.53], [0.89, 0.7, 6.4], [5.76, 5.66, 3.75], [3.62, 6.02, 6.63], [5.89, 7.28, 6.19], [2.33, 3.16, 0.55], [9.01, 0.81, 6.9], [0.26, 1.53, 8.65], [5.83, 0.15, 2.31], [1.43, 5.84, 9.92], [0.68, 7.05, 7.85], [7.94, 8.11, 10.51], [3.4, 7.11, 3.6], [10.7, 8.0, 10.3], [8.05, 8.72, 7.6], [9.37, 10.3, 0.81], [5.05, 9.31, 8.17], [9.76, 3.5, 7.68], [8.1, 7.42, 5.17], [6.64, 6.52, 8.6], [3.68, 5.64, 1.45], [3.42, 8.85, 5.83], [7.83, 10.51, 4.0], [0.04, 3.47, 2.83], [0.91, 0.74, 0.35], [10.34, 2.81, 5.43], [10.39, 5.8, 4.5], [2.83, 1.6, 9.27], [1.04, 6.13, 1.97], [5.42, 9.14, 4.08], [4.2, 0.57, 4.4], [4.75, 3.63, 3.13], [10.53, 9.06, 5.76], [1.45, 9.64, 8.67]], "W": [[6.13, 0.04, 4.21], [6.56, 3.77, 3.91], [7.51, 7.12, 7.15], [2.51, 1.45, 0.14], [1.55, 7.87, 9.19], [2.98, 4.5, 6.13], [8.41, 3.73, 9.25]], "Zn": [[7.76, 0.83, 8.35], [9.62, 9.86, 7.23], [6.52, 7.47, 4.09], [10.77, 6.14, 0.22], [2.57, 7.33, 1.66], [0.27, 5.14, 8.36], [9.37, 4.54, 5.92], [5.15, 3.05, 8.35], [5.76, 5.49, 10.0], [2.94, 4.85, 10.68], [8.75, 9.7, 2.48], [3.65, 2.14, 3.32], [10.17, 0.85, 10.29], [7.76, 5.19, 1.27], [4.13, 8.97, 9.91]]}}, "density": {"method": "The volume that VASP's r²SCAN+rVV10 gave after the learned potential's quench.", "known_error": "It was 4% from the measured density (root mean square) in 45 oxide glasses and dense films.", "g_per_cm3": 5.45}, "thermal_conductivity": {"method": "Calculated by the harmonic theory of Allen and Feldman, in r²SCAN+rVV10 without spin, by our plane-wave PAW DFT code. That relaxed the cell's atoms again at its volume, to 0.003 eV/Å, and found its force constants by perturbation theory, at 500 eV and Γ. They were interpolated to 4×4×4 wavevectors, with the long-ranged forces of the Born charges. A mode's diffusivity sums its couplings to the others by the heat flux, and we gave that sum's delta function a Gaussian's standard deviation of 1.1 meV, which is four spacings of the lower half of the modes. The modes have Bose–Einstein statistics, and the structure is frozen at every temperature. Anharmonicity, the long free paths of sound waves, any electrons' heat and a film's interfaces are left out.", "known_error": "It usually reads low, and it failed its check on films. For about 55 bulk oxide glasses at room temperature, it gave a median 0.8 of the measured value, and 0.65 to 1.1 for eight in ten. About a quarter of those were measured as diffusivities, which we multiplied by our own heat capacities. For 19 oxide and nitride films the median was 0.8 too, but that range was 0.5 to 1.6, and it predicted the changes between one laboratory's films no better than assuming none. In–Zn and In–Ga–Zn oxides read 0.45 to 0.75, and no oxide of Hf or Zr could be checked. Other temperatures are nearly unchecked, and the cold values can be much lower still, as Si₃N₄'s was at 100 K.", "at_300_k_w_per_m_k": 0.637, "along_x_y_and_z_at_300_k_w_per_m_k": [0.628, 0.692, 0.59], "by_temperature_w_per_m_k": {"100 K": 0.376, "150 K": 0.483, "200 K": 0.553, "250 K": 0.601, "300 K": 0.637, "400 K": 0.683, "500 K": 0.709, "600 K": 0.726}}, "dielectric_response": {"method": "Perturbation theory in r²SCAN+rVV10 by our DFT code, on a shifted 2×2×2 mesh, with the ions' part from the harmonic modes at Γ. One soft mode can dominate that part in a cell.", "known_error": "These weren't themselves checked against measurements. In 356 oxide cells both constants were a median 2% above those of a method in VASP, whose static constant erred by about 25% against measured oxides. That one was 1.6 to 1.8 times too high for five of nine films with much La or Zr, and only 0.4 to 0.6 of the four highest measured constants, those of Nb₂O₅, SrTa₂O₆, LaLuO₃ and a bismuth borate.", "electronic_dielectric_constant": 3.58, "static_dielectric_constant": 11.5, "mean_born_charges_e": {"Ga": 3.18, "Ge": 3.55, "O": -1.93, "W": 5.28, "Zn": 2.28}}, "run_times": ["r²SCAN+rVV10 relaxation, perturbation theory with a field and Allen–Feldman sums in our DFT code (98 atoms): 607 s on 16 vCPUs (AMD EPYC)."]}